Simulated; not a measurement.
{"formula": "LiMgCl3", "space_group": "C2/m", "property": "effective masses", "method": {"name": "r²SCAN without spin–orbit coupling or phonons, as the bare bands' conductivity masses, averaged over each edge's carriers at 300 K", "program": "The DFT code and BoltzTraP2 26.3.1", "known_error": "In our tests against HSE06 with spin–orbit coupling, r²SCAN's mean masses were 8% off for the electrons of 12 semiconductors and 13% off for the holes of nine, which were mostly too light."}, "notes": ["A carrier's mass is the harmonic mean over directions.", "The distance to the next band is the least at one k-point, among the states within 0.1 eV of the edge.", "Coordinates of k are in the reciprocal axes of the conventional cell.", "The remaining notes are on the crystal's structure and ground state.", "The gap of a halide in r²SCAN is typically 25 to 35% too narrow, by our tests."], "caution": "The crystal's structure or ground state is in some doubt; see the notes after the results.", "values": {"electron_mass_mₑ": 0.44, "electron_masses_by_direction_mₑ": {"at 4° from [101]": 0.41, "along b": 0.44, "at 4° from [10−1]": 0.47}, "electron_density_of_states_mass_mₑ": 0.43, "effective_density_of_conduction_states_at_300_K_per_cm3": 7.1e+18, "conduction_bottom_at": "Γ", "distance_to_the_next_conduction_band_eV": 1.22, "hole_mass_mₑ": 2.3, "hole_masses_by_direction_mₑ": {"at 8° from [101]": 1.2, "at 8° from [10−1]": 2.5, "along b": 10}, "hole_density_of_states_mass_mₑ": 4.7, "effective_density_of_valence_states_at_300_K_per_cm3": 2.6e+20, "valence_top_at": "zone-boundary point k = (0, 1, 0)", "distance_to_the_next_valence_band_eV": 0.01}, "structure": {"cell": {"a": 6.255, "b": 11.084, "c": 6.264, "beta": 108.98}, "sites": [["Li", "4g", 0, 0.1614, 0], ["Mg", "4h", 0, 0.3369, 0.5], ["Cl", "4i", 0.2644, 0, 0.2598], ["Cl", "8j", 0.2472, 0.3173, 0.2553]], "relaxed_in": "r²SCAN", "starting_structure": "a calculated one from the Alexandria database"}, "ground_state": {"method": "r²SCAN", "program": "dft", "energy_above_hull_meV_per_atom": 21, "magnetic_order": "none"}, "notes_on_the_results": {"notes": ["The remaining notes are on the crystal's structure and ground state.", "Learned potentials relaxed some other structures of this formula and put them higher, and DFT didn't calculate them, so one may still be lower."]}, "run_times": {"this_property": ["r²SCAN single point with band energies (10 atoms, 48 k-points, bands at 88 k-points): 18 s on 4 vCPUs (Intel Xeon).", "r²SCAN single point with band energies, 4 runs (10 atoms, 48 k-points): from 7 s (bands at 264 k-points) to 12 s (bands at 320 k-points) on 16 vCPUs (Intel Xeon), summing to 38 s.", "BoltzTraP2, band interpolation and Boltzmann transport (10 atoms, 6 bands, 617 irreducible k-points): 8 s on 4 vCPUs (Intel Xeon).", "Together these used 12 vCPU-minutes."]}}